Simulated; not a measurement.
{"property": "binding energies and charge levels of a defect pair", "host": "4H-SiC", "formula": "SiC", "space_group": "P6_3mc", "defect": "Al on a site of Si next to an interstitial C", "symbol": "Al_Si–C_i", "method": "The defects' values and the gaps are calculated by DFT, and not measured. The main ones are the hybrid HSE06's, with r²SCAN's beside them where those were obtained. The program is the DFT code, a plane-wave PAW code, at 420 eV, with one mean-value k-point in each supercell. In every functional the cell is held at r²SCAN's lattice, and the host's sites and the distances between them are r²SCAN's. At each charge r²SCAN relaxed many starts in the small cell (sites, bonds made or broken, spins and random moves), and the best of those in the main cell. HSE06 then relaxed the best few at the charges that might be stable, with further starts where a carrier might settle on one atom. In the main cell the lowest states' energies add r²SCAN's change from that k-point to a 2×2×2 mesh. Charged cells have Kumagai and Oba's correction (Phys. Rev. B 89, 195205), by our own code, with the static permittivity. Band edges are the perfect crystal's in the same functional, a hybrid's from a coarse mesh plus r²SCAN's change to a fine one, and they aren't shifted to the measured gap. As a check of the size, r²SCAN's lowest structures were relaxed again in the large cell. There is no spin–orbit coupling, dispersion term or vibrational energy. Each run's spin is collinear and fixed. Open shells with no net spin were tried only on dangling bonds in a covalent crystal, or where some moments had turned over by themselves. Holes on separate anions were mostly tried only with parallel spins, so their net spin is undecided.", "known_error": "Against 60 measured levels of pairs, most of them in Si and none a deep one in an oxide, this method's HSE06 missed by 0.09 eV on average and by at most 0.42, so close levels or spins may be in the wrong order, and 14 of the 60 came out metastable or at or beyond a band's edge. Against 18 measured binding energies HSE06 missed by 0.21 eV on average and by at most 0.74, nearly always binding too strongly. Other functionals' values weren't checked against measurements. Levels in wide-gap oxides and nitrides are probably less sure, since they move with the share of exact exchange. The large cell moved about 95% of r²SCAN's levels and bindings by 0.09 eV or less, though it tends to move a layered host's further. Searching 61 defects again, with three times the random moves, found a lower state in HSE06 for 5 of them, by 0.2 to 0.5 eV, and at 7 of 183 stable charges.", "definitions": "The two parts are nearest neighbours of their kinds of site, and an interstitial lies beside its partner or on an atom beside it. A binding energy is the separate parts' energy less the pair's, so it's positive where they attract. At a fixed charge the parts share it in the cheapest way that their counted states allow, which may leave a hole (h⁺) or an electron (e⁻) to the crystal. At a given Fermi level each has its own stable charge, and electrons come and go at that level. A neutral defect is the lowest of its neutral state and its charged ones with their carriers given to the crystal, at the band's edge or self-trapped. Each charge has the lowest sites, shape and spin that were found for it, so a level may join states on unlike sites. Levels are thermodynamic. Stable charges, structures and unlabelled values are HSE06's. A level at or just beyond an edge is of a localised state, and may lie inside the real gap, above all where HSE06's is too narrow. Another functional's values are for the same charges, from its own valence band, and may lie outside its own gap. They're left out where no such state was obtained in it, or its lowest isn't counted. A state isn't counted if a carrier has over 30% of its weight spread on the far half of the atoms, so shallow, hydrogen-like levels are missing, and such a donor or acceptor shows as charged across the gap. Nor is one in which the host breaks down at an extreme charge, by joining its anions with more holes than the parts bring or by further atoms leaving their sites, though most that have a milder charge's shape do count, as do most pairs with v_O at +2. Such states weren't searched in full. A state's energy is its cell's less the perfect cell's, with its electrons exchanged at the valence band's top and no reservoir for its atoms. Its nearest atoms are in Å from its middle. An atom's moment is the spin in its share of the cell, which can be a neighbour's dangling bond's. A small v is a vacancy.", "notes_with_values_in_HSE06_unless_they_name_another_method": ["Some of these results are doubtful; see the notes after them."], "band_gap_eV": {"HSE06": 3.14, "r2SCAN": 2.6}, "binding_energies": {"at_fixed_charge": [{"reaction": "Al_Si(0) + C_i(+2) + h⁺ → Al_Si–C_i(+3)", "binding_eV": {"HSE06": 1.49}}, {"reaction": "Al_Si(-1) + C_i(+2) → Al_Si–C_i(+1)", "binding_eV": {"HSE06": 1.39, "r2SCAN": 1.33, "r2SCAN_in_the_large_cell": 1.31}}, {"reaction": "Al_Si(-1) + C_i(+1) → Al_Si–C_i(0)", "binding_eV": {"HSE06": 0.88, "r2SCAN": 0.8, "r2SCAN_in_the_large_cell": 0.78}}, {"reaction": "Al_Si(-1) + C_i(0) → Al_Si–C_i(-1)", "binding_eV": {"HSE06": 0.41, "r2SCAN": 0.29, "r2SCAN_in_the_large_cell": 0.25}}, {"reaction": "Al_Si(-1) + C_i(-1) → Al_Si–C_i(-2)", "binding_eV": {"HSE06": -0.17, "r2SCAN": -0.19, "r2SCAN_in_the_large_cell": -0.13}}], "by_fermi_level_in_HSE06": [{"fermi_level": "the valence band's top", "reaction": "Al_Si(0) + C_i(+2) → Al_Si–C_i(+3) + e⁻", "binding_eV": {"HSE06": 1.49}}, {"fermi_level": "mid-gap", "reaction": "Al_Si(-1) + C_i(0) → Al_Si–C_i(0) + e⁻", "binding_eV": {"HSE06": 0.87}}, {"fermi_level": "the conduction band's bottom", "reaction": "Al_Si(-1) + C_i(-2) → Al_Si–C_i(-2) + e⁻", "binding_eV": {"HSE06": -0.54}}], "between_neutral_defects_in_HSE06": {"binding_eV": {"HSE06": 2.28}, "with_their_carriers_in_the_crystal": []}}, "stable_charges_in_HSE06": [3, 1, 0, -1, -2], "charge_transition_levels": [{"transition": "(+3/+1)", "above_valence_band_eV": {"HSE06": 0.13, "r2SCAN": -0.29, "r2SCAN_in_the_large_cell": -0.28}, "below_conduction_band_in_HSE06_eV": 3.01}, {"transition": "(+1/0)", "above_valence_band_eV": {"HSE06": 1.5, "r2SCAN": 1.17, "r2SCAN_in_the_large_cell": 1.16}, "below_conduction_band_in_HSE06_eV": 1.64}, {"transition": "(0/-1)", "above_valence_band_eV": {"HSE06": 2.03, "r2SCAN": 1.66, "r2SCAN_in_the_large_cell": 1.65}, "below_conduction_band_in_HSE06_eV": 1.11}, {"transition": "(-1/-2)", "above_valence_band_eV": {"HSE06": 3.12, "r2SCAN": 2.66, "r2SCAN_in_the_large_cell": 2.6}, "below_conduction_band_in_HSE06_eV": 0.02}], "levels_of_metastable_charges_between": [{"transition": "(+3/+2)", "above_valence_band_eV": {"HSE06": 0.37, "r2SCAN": -0.06}, "below_conduction_band_in_HSE06_eV": 2.77}], "parts_alone": {"Al_Si": {"stable_charges_in_HSE06": [0, -1], "charge_transition_levels": [{"transition": "(0/-1)", "above_valence_band_eV": {"HSE06": 0.16}, "below_conduction_band_in_HSE06_eV": 2.98}]}, "C_i": {"stable_charges_in_HSE06": [2, 1, 0, -1, -2], "charge_transition_levels": [{"transition": "(+2/+1)", "above_valence_band_eV": {"HSE06": 0.99, "r2SCAN": 0.63, "r2SCAN_in_the_large_cell": 0.63}, "below_conduction_band_in_HSE06_eV": 2.15}, {"transition": "(+1/0)", "above_valence_band_eV": {"HSE06": 1.56, "r2SCAN": 1.15, "r2SCAN_in_the_large_cell": 1.11}, "below_conduction_band_in_HSE06_eV": 1.58}, {"transition": "(0/-1)", "above_valence_band_eV": {"HSE06": 2.54, "r2SCAN": 2.18, "r2SCAN_in_the_large_cell": 2.23}, "below_conduction_band_in_HSE06_eV": 0.6}, {"transition": "(-1/-2)", "above_valence_band_eV": {"HSE06": 2.78, "r2SCAN": 2.41, "r2SCAN_in_the_large_cell": 2.27}, "below_conduction_band_in_HSE06_eV": 0.36}]}}, "states": [{"method": "HSE06, with r²SCAN's change to the finer mesh in its energy", "charge": 3, "stable_for_fermi_levels_eV": [0.0, 0.13], "net_spin_μB": 0, "structure": "One Al lies 0.94 Å from a 4-fold site of Si, with 5 C at 1.87 to 2.15 Å and 2 Si at 2.50 Å. One C lies between the sites, with 2 C at 1.30 to 1.34 Å and 1 Al at 2.06 Å. Those two atoms are 2.06 Å apart. Of the host's other atoms, these have drawn apart: Si–C from 1.89 to 2.57 Å.", "energy_eV": {"HSE06": -147.712}, "of_which_Kumagai_Oba_correction_eV": 1.567, "nearest_atoms": ["Al 0.48 -0.28 -0.87", "C -0.48 0.28 0.87", "C 0.16 -0.09 1.94", "C -1.21 0.70 -0.17", "C 0.27 -2.13 -0.69", "C 1.97 0.84 -0.69", "C 0.31 -0.18 -3.01", "Si -1.44 -1.12 2.64", "Si 0.25 1.82 2.64", "Si 0.26 -2.11 -2.55", "Si 1.96 0.83 -2.55", "Si -1.26 2.65 0.12", "Si -2.94 -0.23 0.12"], "next_state_found": {"method": "HSE06", "higher_by_eV": {"HSE06": 0.42}, "net_spin_μB": 0, "structure": "One Al lies 0.64 Å from a 4-fold site of Si, with 4 C at 1.84 to 2.14 Å. One C lies between the sites, with 2 C at 1.30 to 1.33 Å and 1 Al at 1.97 Å. Those two atoms are 1.97 Å apart. Of the host's other atoms, these have drawn apart: C–Si from 1.88 to 2.56 Å."}}, {"method": "HSE06, with r²SCAN's change to the finer mesh in its energy", "charge": 2, "stable_for_fermi_levels_eV": null, "net_spin_μB": 1, "structure": "One Al lies between the sites, with 5 C at 1.87 to 2.19 Å and 2 Si at 2.46 Å. One C lies 0.95 Å from a 4-fold site of Si, with 2 C at 1.38 to 1.41 Å and 1 Al at 1.90 Å. Those two atoms are 1.90 Å apart. Its largest moments, in μB, are 0.38 on C.", "energy_eV": {"HSE06": -147.344}, "of_which_Kumagai_Oba_correction_eV": 0.735}, {"method": "HSE06, with r²SCAN's change to the finer mesh in its energy", "charge": 1, "stable_for_fermi_levels_eV": [0.13, 1.5], "net_spin_μB": 0, "structure": "One Al lies on a 4-fold site of Si, with 5 C at 1.93 to 2.46 Å. One C lies 0.67 Å from a 4-fold site of C, with 1 C at 1.24 Å, 1 Si at 1.81 Å and 1 Al at 2.06 Å. Those two atoms are 2.06 Å apart. Of the host's other atoms, these have drawn apart: Si–C from 1.89 to 2.78 Å.", "energy_eV": {"HSE06": -147.451}, "of_which_Kumagai_Oba_correction_eV": 0.202, "nearest_atoms": ["C -0.71 -0.41 -0.62", "Al 0.71 0.41 0.62", "C -1.40 -0.82 0.33", "Si -1.00 -0.57 -2.41", "C 2.11 -0.68 -0.13", "C 0.47 2.17 -0.13", "C 0.46 0.26 2.54", "Si -2.82 0.36 0.69", "Si -1.09 -2.63 0.69"], "next_state_found": {"method": "HSE06, with r²SCAN's change to the finer mesh in its energy", "higher_by_eV": {"HSE06": 0.06}, "net_spin_μB": 0, "structure": "One Al lies 0.31 Å from a 4-fold site of Si, with 4 C at 1.93 to 2.03 Å. One C lies 0.64 Å from a 4-fold site of C, with 1 C at 1.24 Å, 1 Si at 1.81 Å and 1 Al at 2.03 Å. Those two atoms are 2.03 Å apart. Of the host's other atoms, these have drawn apart: Si–C from 1.89 to 2.72 Å."}}, {"method": "HSE06, with r²SCAN's change to the finer mesh in its energy", "charge": 0, "stable_for_fermi_levels_eV": [1.5, 2.03], "net_spin_μB": 1, "structure": "One Al lies on a 4-fold site of Si, with 5 C at 1.94 to 2.17 Å. One C lies 0.67 Å from a 4-fold site of C, with 1 C at 1.28 Å, 2 Si at 1.80 to 1.98 Å and 1 Al at 2.17 Å. Those two atoms are 2.17 Å apart. Of the host's other atoms, these have drawn apart: Si–C from 1.88 to 2.81 Å. Its largest moments, in μB, are 0.29 on C and 0.28 on C.", "energy_eV": {"HSE06": -145.946}, "of_which_Kumagai_Oba_correction_eV": 0, "nearest_atoms": ["Al 0.98 -0.19 0.42", "C -0.98 0.19 -0.42", "C -0.34 1.30 -0.42", "Si -2.47 -0.33 0.45", "C 0.81 -2.00 -0.28", "C 2.46 0.86 -0.28", "C 0.81 -0.09 2.36", "Si -0.67 0.76 -2.29", "C -2.34 -2.03 -0.24"], "next_state_found": {"method": "HSE06, with r²SCAN's change to the finer mesh in its energy", "higher_by_eV": {"HSE06": 0.06}, "net_spin_μB": 1, "structure": "One Al lies on a 4-fold site of Si, with 5 C at 1.94 to 2.32 Å. One C lies 0.70 Å from a 4-fold site of C, with 1 C at 1.28 Å, 1 Si at 1.74 Å and 1 Al at 2.08 Å. Those two atoms are 2.08 Å apart. Of the host's other atoms, these have drawn apart: Si–C from 1.89 to 2.81 Å. Its largest moments, in μB, are 0.54 on C."}}, {"method": "HSE06, with r²SCAN's change to the finer mesh in its energy", "charge": -1, "stable_for_fermi_levels_eV": [2.03, 3.12], "net_spin_μB": 0, "structure": "One Al lies on a 4-fold site of Si, with 5 C at 1.95 to 2.13 Å. One C lies 0.72 Å from a 4-fold site of C, with 1 C at 1.34 Å, 2 Si at 1.79 to 1.87 Å and 1 Al at 2.13 Å. Those two atoms are 2.13 Å apart. Of the host's other atoms, these have drawn apart: Si–C from 1.88 to 2.83 Å.", "energy_eV": {"HSE06": -143.917}, "of_which_Kumagai_Oba_correction_eV": 0.117, "nearest_atoms": ["C -0.62 0.74 -0.44", "Al 0.62 -0.74 0.44", "C -1.29 -0.41 -0.44", "Si -0.96 2.23 0.49", "Si -0.98 0.18 -2.19", "C 0.49 -2.57 -0.24", "C 2.13 0.29 -0.24", "C 0.47 -0.66 2.39", "C 0.56 3.04 -0.20"], "next_state_found": {"method": "HSE06", "higher_by_eV": {"HSE06": 0.35}, "net_spin_μB": 0, "structure": "One Al lies on a 4-fold site of Si, with 5 C at 1.94 to 2.30 Å. One C lies 0.93 Å from a 4-fold site of C, with 1 C at 1.34 Å, 2 Si at 1.77 to 2.02 Å and 1 Al at 2.03 Å. Those two atoms are 2.03 Å apart. Of the host's other atoms, these have drawn apart: Si–C from 1.89 to 2.67 Å."}}, {"method": "HSE06, with r²SCAN's change to the finer mesh in its energy", "charge": -2, "stable_for_fermi_levels_eV": [3.12, 3.14], "net_spin_μB": 1, "structure": "One Al lies on a 4-fold site of Si, with 5 C at 1.98 to 2.03 Å. One C lies 0.75 Å from a 4-fold site of C, with 1 C at 1.41 Å, 2 Si at 1.75 to 1.86 Å and 1 Al at 2.03 Å. Those two atoms are 2.03 Å apart. Of the host's other atoms, these have drawn apart: Si–C from 1.88 to 2.84 Å. Its largest moments, in μB, are 0.28 on C and 0.28 on C.", "energy_eV": {"HSE06": -140.793}, "of_which_Kumagai_Oba_correction_eV": 0.58, "nearest_atoms": ["C -0.35 -0.86 -0.41", "Al 0.35 0.86 0.41", "C 1.06 -0.85 -0.40", "Si -1.42 -1.93 0.46", "Si 0.35 -0.94 -2.12", "C -1.29 1.75 -0.24", "C 0.35 0.75 2.38", "C 2.00 1.76 -0.24", "C -2.91 -1.02 -0.20"], "next_state_found": {"method": "HSE06, with r²SCAN's change to the finer mesh in its energy", "higher_by_eV": {"HSE06": 0.04}, "net_spin_μB": 1, "structure": "One Al lies on a 4-fold site of Si, with 5 C at 1.97 to 2.06 Å. One C lies 0.95 Å from a 4-fold site of C, with 1 C at 1.40 Å, 2 Si at 1.72 to 1.96 Å and 1 Al at 2.06 Å. Those two atoms are 2.06 Å apart. Of the host's other atoms, these have drawn apart: Si–C from 1.89 to 2.78 Å. Its largest moments, in μB, are 0.34 on C and 0.24 on C."}}, {"method": "HSE06, with r²SCAN's change to the finer mesh in its energy", "charge": -3, "stable_for_fermi_levels_eV": null, "net_spin_μB": 0, "structure": "One Al lies on a 4-fold site of Si, with 5 C at 1.92 to 2.12 Å. One C lies 0.94 Å from a 4-fold site of C, with 1 C at 1.46 Å, 3 Si at 1.70 to 2.04 Å and 1 Al at 2.12 Å. Those two atoms are 2.12 Å apart. Of the host's other atoms, these have drawn apart: Si–C from 1.89 to 2.83 Å.", "energy_eV": {"HSE06": -137.246}, "of_which_Kumagai_Oba_correction_eV": 1.366}], "search": {"charges_tried": [-3, -2, -1, 0, 1, 2, 3, 4, 5], "r2SCAN_relaxations_in_the_small_cell": 537, "r2SCAN_relaxations_in_the_main_cell": 45, "HSE06_relaxations": 27}, "host_crystal": {"lattice": "relaxed in r²SCAN", "primitive_cell_Å": ["3.0775 0.0000 0.0000", "-1.5388 2.6652 0.0000", "0.0000 0.0000 10.0765"], "atoms_Å": ["Si 0.0000 0.0000 10.0762", "Si 0.0000 0.0000 5.0380", "Si 0.0000 1.7768 2.5194", "Si 1.5388 0.8884 7.5577", "C 0.0000 0.0000 1.8885", "C 0.0000 0.0000 6.9268", "C 0.0000 1.7768 4.4143", "C 1.5388 0.8884 9.4526"], "static_permittivity_in_r2SCAN_xx_yy_zz": [9.7, 9.7, 10.4], "supercells": {"small": {"atoms": 96, "nearest_image_Å": 10.7}, "main": {"atoms": 160, "nearest_image_Å": 12.3, "matrix": [[0, 4, 0], [2, -1, -1], [-5, -2, 0]], "k_point": [0.188, 0.145, 0.25]}, "large": {"atoms": 320, "nearest_image_Å": 15.9}}}, "notes_on_the_results": {"notes_with_values_in_HSE06_unless_they_name_another_method": ["C_i(0) has another spin within 0.1 eV, so its spin is undecided."]}, "run_times": ["search of many r²SCAN relaxations, four at a time, in the small cell, 14 runs (96 to 97 atoms): 458 to 1,683 s each on 16 vCPUs (AMD EPYC).", "r²SCAN relaxation, in the main cell, 46 runs: 28 to 173 s each on 8 vCPUs (AMD EPYC, Intel Xeon).", "HSE06 band edges, in the primitive cell (8 atoms): 8 s on 32 vCPUs (AMD EPYC).", "r²SCAN band edges, in the primitive cell, 2 runs (8 atoms): 6 to 10 s each on 32 vCPUs (AMD EPYC).", "HSE06 relaxation, in the main cell, 28 runs: 5 to 13 s each on one H100.", "r²SCAN single point, in the main cell on 2×2×2 k-points, 28 runs: 33 to 127 s each on 16 vCPUs (AMD EPYC).", "r²SCAN single point, in the main cell, 14 runs: 24 to 48 s each on 8 vCPUs (AMD EPYC).", "r²SCAN relaxation, in the large cell: 31 s on 32 vCPUs (AMD EPYC).", "r²SCAN relaxation, in the large cell, 5 runs: 4 to 6 s each on one H100."]}